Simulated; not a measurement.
{"formula": "Ni2Sc3B2N3", "space_group": "I4/mmm", "property": "electric field gradients and quadrupole couplings", "method": {"name": "r²SCAN", "program": "our DFT code", "known_error": "In our tests on 74 crystals, 83 quadrupole couplings of various elements lay typically 10% from the measured ones, and within 25% four times in five, though small ones can be far off."}, "notes": ["The gradients are for atoms at rest. Vzz is the tensor's principal value of largest size. A coupling is the size of eQVzz/h, for the isotope's tabulated quadrupole moment Q (Stone, IAEA, INDC(NDS)-0833, 2021). A site's number counts its element's sites in the structure's order.", "The gradient at Ni is less sure than the known error says. In our repeats of gradients over 0.3 × 10²¹ V/m² that passed our other checks, our DFT code's and VASP's sizes differed by over a quarter at 17 of 48 sites of Ni and 12 of 44 of Ir, against 4% of all others."], "values": {"sites": {"Ni": {"Vzz_1e21_V_per_m2": 2.35, "asymmetry": 0.0, "isotope": "61Ni", "quadrupole_coupling_size_MHz": 9.19, "highest_NQR_line_MHz": 4.6}, "Sc1": {"Vzz_1e21_V_per_m2": -3.21, "asymmetry": 0.0, "isotope": "45Sc", "quadrupole_coupling_size_MHz": 17.1, "highest_NQR_line_MHz": 3.66}, "Sc2": {"Vzz_1e21_V_per_m2": -1.56, "asymmetry": 0.0, "isotope": "45Sc", "quadrupole_coupling_size_MHz": 8.29, "highest_NQR_line_MHz": 1.78}, "B": {"Vzz_1e21_V_per_m2": -1.55, "asymmetry": 0.0, "Vzz_axis": "along c (towards a neighbouring N)", "isotope": "11B", "quadrupole_coupling_size_MHz": 1.52, "highest_NQR_line_MHz": 0.761}, "N1": {"Vzz_1e21_V_per_m2": -0.23, "asymmetry": 0.0, "isotope": "14N", "quadrupole_coupling_size_MHz": 0.113, "highest_NQR_line_MHz": 0.085}, "N2": {"Vzz_1e21_V_per_m2": -1.94, "asymmetry": 0.0, "isotope": "14N", "quadrupole_coupling_size_MHz": 0.96, "highest_NQR_line_MHz": 0.72}}}, "structure": {"cell": {"a": 3.276, "c": 19.261}, "sites": [["Ni", "4d", 0, 0.5, 0.25], ["Sc", "2a", 0, 0, 0], ["Sc", "4e", 0, 0, 0.3833], ["B", "4e", 0, 0, 0.1857], ["N", "2b", 0, 0, 0.5], ["N", "4e", 0, 0, 0.1108]], "relaxed_in": "r²SCAN", "starting_structure": "a calculated one from the Alexandria database"}, "ground_state": {"method": "r²SCAN", "program": "our DFT code", "energy_above_hull_meV_per_atom": 27, "magnetic_order": "none"}, "notes_on_the_results": {"notes": ["By Löwdin's projections, B's p orbital along the axis of Vzz holds 0.91 electrons, and the two across it 0.88 each on average. These counts move charge from anions to cations, so they compare only between sites with like neighbours, and to about 0.03 electron. In our tests an imbalance of under 0.2 electron followed the gradient poorly.", "At Ni, Sc1, Sc2, N1 and N2, a coarser mesh of k-points may change the gradient by up to a quarter, or by 0.04 × 10²¹ V/m² where it is small."]}, "run_times": {"this_property": ["Our DFT code, r²SCAN single point with electric field gradients, 2 runs (10 atoms): 9 s (2,048 k-points) and 19 s (3,888 k-points) on 16 vCPUs (AMD EPYC).", "Our DFT code, r²SCAN single point (10 atoms, 1,125 k-points): 21 s on 4 vCPUs (AMD EPYC).", "Together these used 8.9 vCPU-minutes."]}}